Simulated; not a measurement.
{"formula": "RbZrVF7", "space_group": "Cmcm", "property": "electric field gradients and quadrupole couplings", "method": {"name": "r²SCAN+U (U = 1 eV on V)", "program": "dft", "known_error": "In our tests on 74 crystals, none a known magnet or with a U, 83 quadrupole couplings lay typically 10% from the measured ones, but small ones can be far off, and in four salts with nearly degenerate d orbitals Fe's Mössbauer splittings were mostly 1.6 to 3 times too large."}, "notes": ["The gradients are for atoms at rest. Vzz is the tensor's principal value of largest size. A coupling is the size of eQVzz/h, for the isotope's tabulated quadrupole moment Q (Stone, IAEA, INDC(NDS)-0833, 2021). A site's number counts its element's sites in the structure's order.", "The gradients are those of the magnetic state, whose order, uneven filling of the orbitals or slight distortion can give a site a gradient or an asymmetry that the structure's symmetry forbids. Where it makes a site's atoms differ, the largest is given. An NQR line leaves out the hyperfine field of that order, which would split it.", "The remaining notes are on the crystal's structure and ground state.", "In our tests on five chlorides and bromides, the gap in r²SCAN with a U was up to 1.5 eV too narrow. We have tested no fluoride, whose gap may be several eV too narrow.", "r²SCAN+U can choose the wrong magnetic order, or give one to a crystal that really has none."], "caution": "Some of these results are doubtful; see the notes after them.", "values": {"sites": {"Rb": {"Vzz_1e21_V_per_m2": -5.05, "asymmetry": 0.45, "isotope": "87Rb", "quadrupole_coupling_size_MHz": 16.3, "highest_NQR_line_MHz": 8.42}, "Zr": {"Vzz_1e21_V_per_m2": -4.32, "asymmetry": 0.71, "isotope": "91Zr", "quadrupole_coupling_size_MHz": 18.4, "highest_NQR_line_MHz": 5.1}, "V": {"Vzz_1e21_V_per_m2": 2.41, "asymmetry": 0.83, "Vzz_axis": "along b (towards a neighbouring F)", "isotope": "51V", "quadrupole_coupling_size_MHz": 3.03, "highest_NQR_line_MHz": 0.6}, "F1": {"Vzz_1e21_V_per_m2": 8.59, "asymmetry": 0.67}, "F2": {"Vzz_1e21_V_per_m2": 6.27, "asymmetry": 0.11}, "F3": {"Vzz_1e21_V_per_m2": 4.81, "asymmetry": 0.18}, "F4": {"Vzz_1e21_V_per_m2": 3.93, "asymmetry": 0.75}}}, "structure": {"cell": {"a": 6.589, "b": 11.235, "c": 8.202}, "sites": [["Rb", "4a", 0, 0, 0], ["Zr", "4c", 0, 0.3153, 0.25], ["V", "4c", 0, 0.6819, 0.25], ["F", "4c", 0, 0.499, 0.25], ["F", "8f", 0, 0.3103, 0.4975], ["F", "8g", 0.184, 0.1611, 0.25], ["F", "8g", 0.1982, 0.8642, 0.25]], "relaxed_in": "r²SCAN+U (U = 1 eV on V)", "starting_structure": "a calculated one from the Open Quantum Materials Database"}, "ground_state": {"method": "r²SCAN+U", "program": "dft", "energy_above_hull_meV_per_atom": 23, "magnetic_order": "antiferromagnetic"}, "notes_on_the_results": {"notes": ["By Löwdin's projections, V's d orbitals hold 3.43 electrons, and dxy + dx²−y² − (dxz + dyz)/2 − dz² is +0.03, with z along the axis of Vzz. These counts move charge from anions to cations, so they compare only between sites with like neighbours, and to about 0.03 electron. A positive imbalance makes Vzz more positive, but uneven p orbitals, which aren't counted, often outweigh it.", "Where the asymmetry is near 1, Vzz's sign and axis say little.", "The remaining notes are on the crystal's structure and ground state.", "Another structure of this formula, one built by analogy with a form of KZrVF₇, in space group Pnna, lies 20 meV per atom below the crystal."]}, "run_times": {"this_property": ["r²SCAN+U single point with electric field gradients (20 atoms, 144 k-points, spin-polarised): 38 s on 16 vCPUs (Intel Xeon).", "r²SCAN+U single point (20 atoms, 144 k-points, spin-polarised): 29 s on 16 vCPUs (AMD EPYC).", "Together these used 18 vCPU-minutes."]}}